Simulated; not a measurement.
{"formula": "CuNpCl5", "space_group": "C2/c", "property": "refractive index and optical absorption", "method": {"name": "r²SCAN+rVV10 by independent particles, moved to HSE06's gap, without excitons, local fields, phonons or spin–orbit coupling", "program": "dft", "known_error": "We have no test on magnets, and in our tests on 54 other crystals with direct gaps over 1.2 eV, it missed the refractive index measured below the gap by 3% on average."}, "notes": ["Spin–orbit coupling, which is left out, splits a partly filled f shell, and may change the gap and this spectrum markedly.", "The onsets share the error of HSE06's gap. We have no test on such magnets, and in our tests on four magnetic dioxides of actinides HSE06 missed the measured gap by 0.3 eV on average.", "Coordinates of k are in the reciprocal axes of the conventional cell.", "The remaining notes are on the crystal's structure and ground state.", "r²SCAN binds monovalent Cu in halides too weakly against divalent Cu and the metal, by 0.3 to 0.5 eV for each Cu atom in our tests against measurement. So it makes the real CuCl, CuBr and CuI unstable, and halides with less Cu too stable.", "A partly filled 5f shell has several states in r²SCAN, and a calculation can end in one that is up to 0.1 eV per atom above the lowest, with another gap and another ranking of the magnetic orders.", "The ground state's moments on neptunium are the spins alone, without the orbital moments that spin–orbit coupling brings. The real moments on neptunium, and their order, may be quite different, or they may vanish.", "r²SCAN puts the filled 5f levels of neptunium too high and the empty ones too low, so the real gap may be much wider than r²SCAN's, as it was by 1.5 to 2 eV in our tests of three dioxides.", "r²SCAN+rVV10 can choose the wrong magnetic order, or give one to a crystal that really has none."], "caution": "Some of these results are doubtful; see the notes after them.", "structure": {"cell": {"a": 10.127, "b": 8.825, "c": 9.979, "beta": 118.06}, "sites": [["Cu", "4e", 0, 0.1464, 0.25], ["Np", "4c", 0.25, 0.25, 0], ["Cl", "4e", 0, 0.6656, 0.25], ["Cl", "8f", 0.1204, 0.3094, 0.1639], ["Cl", "8f", 0.1657, 0.0319, 0.4672]], "relaxed_in": "r²SCAN+rVV10", "starting_structure": "a calculated one from the Alexandria database"}, "values": {"refractive_index_at_long_wavelengths": 2.1, "electronic_permittivity": 4.4, "refractive_index_at_589_nm": 2.77, "refractive_index_at_589_nm_by_polarisation": {"along b": 2.08, "at 41° from a": 2.38, "at 13° from c": 3.62}, "birefringence_at_long_wavelengths": 0.199, "birefringence_at_589_nm": 1.546, "abbe_number": null, "onset_of_direct_absorption_at_1_per_μm_eV": 1.88, "onset_above_band_gap_eV": 0.05, "onset_of_direct_absorption_at_10_per_μm_eV": 2.0, "direct_absorption_at_589_nm_per_μm": 23, "efficiency_of_an_ideal_solar_cell_0.5_μm_thick_by_direct_absorption_percent": 24.8}, "ground_state": {"method": "r²SCAN+rVV10", "program": "dft", "energy_above_hull_meV_per_atom": 72, "magnetic_order": "ferromagnetic"}, "notes_on_the_results": {"notes": ["Every transition is moved up by 1.19 eV, which makes the least direct gap 1.83 eV, as in HSE06. That is also its band gap.", "The transition across r²SCAN+rVV10's least direct gap, at the zone-boundary point k = (1, 0, 0), is forbidden or nearly so: its Kane energy 2|p|²/m is under 0.01 eV. No transition at that point up to 3.0 eV higher has a mean Kane energy of 1 eV.", "The polarisations' onsets lie close together: their spread, from where one reaches 1 per μm to where all do, is 0.08 eV.", "Up to 9 eV, the mean ε₂, smoothed by 0.1 eV, has 5 peaks, of which the lowest in energy and the most prominent are 5.1 at 2.2 eV, 1.4 at 3.5 eV, 2.4 at 6.1 eV and 3.2 at 8.6 eV.", "Light of 589 nm lies above the direct gap, so the index there is the real part of a complex one, which we haven't tested and which can change fast with the wavelength. The mean index doesn't rise from 656 nm to 486, where it is 2.83 and 1.55, so it has no Abbe number.", "Sunlight (AM1.5G) offers 18.8 mA/cm² above the band gap of 1.83 eV, of which a film 500 nm thick on a mirror, with no reflection at its front, absorbs 17.6. With only the radiative loss of a perfect absorber with that gap, a film's efficiency would be 24.8%. That is as uncertain as the absorption near the edge.", "The shift exceeds the gap that it corrects, so the strength of the absorption near the edge is uncertain. Where that absorption is strong, the index is uncertain too, even at long wavelengths. In a magnet one shift for all transitions is crude, and those within an ion's own shell, which colour many such crystals, are missing. With Np, spin–orbit coupling could lower the edge by anything from almost nothing to about 1.2 eV, and no value from this spectrum is corrected for that. If p, d or f levels of Np form a band edge, spin–orbit coupling mixes them, which can brighten a weak or forbidden transition, though not one that parity forbids. r²SCAN+rVV10 misplaces the f levels of Np, so the transitions from or to them are unreliable."]}, "run_times": {"this_property": ["HSE06 single point with band energies, 2 runs (14 atoms, 18 k-points, bands at 4 k-points, spin-polarised): 3.1 to 11 min each on 16 vCPUs.", "PBEsol+U single point, 2 runs (14 atoms, 9 k-points, spin-polarised): 28 to 79 s each on 4 vCPUs (Intel Xeon).", "PBEsol+U search for the lowest filling of the orbitals (14 atoms, 9 k-points, spin-polarised, light settings): 1.7 min on 4 vCPUs (Intel Xeon).", "r²SCAN+rVV10 single point with independent-particle optics, 2 runs (14 atoms, 128 k-points, spin-polarised): 3.3 min (1 k-point for the optics, 46 empty bands) and 23 min (94 empty bands, k·p interpolation between the k-points) on 16 vCPUs (Intel Xeon).", "Together these used 11 vCPU-hours."]}}